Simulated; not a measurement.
{"formula": "Cs3(B12H12)Cl", "space_group": "R-3m", "property": "surface energy and band edges", "of": {"face": "(1 1 -2 0)", "termination": "half a plane of Cs, with 2 H at 0.14 Å beneath it as cut"}, "method": {"name": "r²SCAN on a slab, with HSE06 for the band edges that are marked so", "program": "dft", "known_error": "In our tests on ten faces, ionisation energies were on average 0.4 eV off in HSE06 and 0.8 in r²SCAN, and up to 1.1 and 1.7 too low (MgO), and seven faces' affinities 0.3 and 0.4 eV off on average, and up to 0.9 and 1.2; the surface energy is untested."}, "notes": ["The cut leaves half of one plane on each side, and a face that ends in a whole plane can have very different values.", "The cut breaks 19.8 Cs–H (3.08 to 3.37 Å) and 2.8 Cs–Cl (3.58 Å) bonds per nm², besides 5.7 H–Cl (3.46 Å) contacts, for the two new faces together.", "The slab is bare and stoichiometric. A learned potential (PET-OMat) chose its cut and starting positions, from which r²SCAN relaxed it, with its middle held. A reconstruction may have been missed.", "The remaining notes are on the crystal's structure and ground state.", "The gap in r²SCAN is typically 20 to 30% too narrow, by our tests."], "caution": "Some of these results are doubtful; see the notes after them.", "structure": {"cell": {"a": 10.387, "c": 11.784}, "sites": [["Cs", "9d", 0.5, 0, 0.5], ["B", "18h", 0.0569, 0.9431, 0.3862], ["B", "18h", 0.0922, 0.9078, 0.5271], ["H", "18h", 0.0976, 0.9024, 0.306], ["H", "18h", 0.1575, 0.8425, 0.5473], ["Cl", "3a", 0, 0, 0]], "relaxed_in": "r²SCAN", "starting_structure": "a calculated one from the Materials Project", "slab": {"atoms": 84, "thickness_A": 15.6, "surface_cell": {"a": 7.17, "b": 9.88, "gamma": 94.1}}}, "values": {"surface_energy_J_per_m2": 0.19, "ionisation_energy_eV": 5.6, "electron_affinity_eV": -0.03, "ionisation_energy_hse06_eV": 6.18, "electron_affinity_hse06_eV": -0.19, "tensile_surface_stress_averaged_over_directions_N_per_m": 0.0, "outer_atoms_move_out_from_slab_middle_A": {"Cs": -0.32}}, "ground_state": {"method": "r²SCAN", "program": "dft", "energy_above_hull_meV_per_atom": 0, "magnetic_order": "none"}, "notes_on_the_results": {"notes": ["Those differ slightly, which adds to the error of any difference between the runs, and can by itself fail a check."]}, "run_times": {"this_property": ["The learned potential PET-OMat, first guess at the structure, which DFT may not use (28 atoms): 11 s on 4 vCPUs (AMD EPYC).", "The learned potential PET-OMat, screening and relaxations of candidate slabs, 4 runs: from 2.0 min (at most 128 atoms, 1 face) to 6.2 min (at most 128 atoms, 10 faces) on 16 vCPUs (AMD EPYC), summing to 17 min.", "r²SCAN relaxation in a fixed cell, 8 runs (cell with vacuum): from 30 s (84 atoms, 6 k-points, 5 steps) to 1.9 min (168 atoms, 6 k-points, 4 steps) on 16 vCPUs (Intel Xeon), summing to 8.9 min.", "r²SCAN single point, 16 runs: from 12 s (56 atoms, 24 k-points) to 1.7 min (168 atoms, 6 k-points, cell with vacuum) on 16 vCPUs, summing to 11 min.", "r²SCAN single point, 3 runs (28 atoms): from 8 s (36 k-points) to 25 s (45 k-points) on 4 vCPUs (Intel Xeon), summing to 53 s.", "r²SCAN single point with band energies, 4 runs (cell with vacuum): from 65 s (84 atoms, 9 k-points, bands at 17 k-points) to 5.4 min (168 atoms, 6 k-points, bands at 17 k-points) on 16 vCPUs (Intel Xeon), summing to 13 min.", "r²SCAN single point with band energies (28 atoms, 3×3×3 k-mesh, bands at 1 k-point): 6 s on 4 vCPUs (Intel Xeon).", "HSE06 single point with band energies (28 atoms, 3×3×3 k-mesh, bands at 3 k-points): 39 s on 16 vCPUs (Intel Xeon).", "HSE06 single point, 4 runs (cell with vacuum): from 36 s (56 atoms, 4 k-points) to 2.5 min (112 atoms, 4 k-points) on 16 vCPUs, summing to 6.7 min.", "r²SCAN single point, 2 runs (84 atoms, cell with vacuum): 43 s (9 k-points) and 5.0 min (64 k-points) on 16 vCPUs.", "Together these used 17 vCPU-hours.", "These runs were for 5 cuts of its faces together."]}}